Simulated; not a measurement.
{"formula": "Ba6AuAs2P", "space_group": "P2_1/c", "property": "relaxed structure and formation energy", "method": {"name": "r²SCAN+rVV10", "program": "dft"}, "notes": ["The values with spin–orbit coupling rest on a further run, with no atom moved. All the others leave it out.", "The hull is built from a list of measured and predicted phases of these elements, in the same method. Most of those were relaxed by a learned potential and then loosely by DFT, which in a few left the potential's cell as it was.", "In our tests the cohesive energies of 22 transition metals missed by 0.4 eV per atom on average, and a compound carries its elements' errors in proportion.", "A label such as Ba1 counts that element's sites, in the structure's order.", "The formation energy is relative to bcc Ba, fcc Au, grey As and black P (measured enthalpies usually start from red P or else from white P, which lies higher).", "Our list of phases has no other structure of this formula, so none was compared.", "Its two gaps alone don't show whether spin–orbit coupling has inverted the bands."], "caution": "Some of these results are doubtful; see the notes after them.", "values": {"formation_energy_eV_per_atom": -1.065, "energy_above_hull_meV_per_atom": 91, "cohesive_energy_eV_per_atom": 3.75, "band_gap_eV": 0.06, "gap_is_direct": false, "least_direct_gap_eV": 0.13, "density_g_per_cm3": 5.0, "volume_Å3_per_atom": 39.87, "magnetic_order": "none", "formation_energy_with_spin_orbit_eV_per_atom": -1.065, "band_gap_with_spin_orbit_eV": 0.11, "least_direct_gap_with_spin_orbit_eV": 0.18, "dimensions_of_bonding": 3, "is_polar": false, "nearest_neighbours_Å": {"Ba–P": 3.1, "Ba–Au": 3.13, "Ba–As": 3.27}, "neighbours": {"Ba1": "1 Au at 3.13 Å, 1 P at 3.14 Å, 3 As (1 at 3.27, 1 at 3.66 and 1 at 3.72 Å) and 1 Ba at 3.97 Å", "Ba2": "1 Au at 3.18 Å, 1 P at 3.22 Å, 2 As at 3.33 and 3.35 Å and 1 Ba at 3.97 Å", "Ba3": "1 P at 3.10 Å, 2 As at 3.28 and 3.37 Å and 1 Au at 3.60 Å [BaPAs₂, with angles of 97, 99 and 152°]", "Au": "6 Ba (2 at 3.13, 2 at 3.18 and 2 at 3.60 Å) [octahedron, uneven bonds, angles 77 to 103°]", "As": "7 Ba at 3.27 to 3.72 Å", "P": "6 Ba (2 at 3.10, 2 at 3.14 and 2 at 3.22 Å) [PBa₆ octahedron, angles 84 to 96°]"}, "lowest_mixture_of_other_formulas": [{"formula": "Ba5As3", "space_group": "P6_3/mcm", "share_of_atoms": 0.533, "formation_energy_eV_per_atom": -1.288, "structure_is_from": "the Materials Project"}, {"formula": "Ba8AuP5", "space_group": "I-4", "share_of_atoms": 0.28, "formation_energy_eV_per_atom": -1.233, "structure_is_from": "Alexandria"}, {"formula": "Ba3Au2", "space_group": "R-3", "share_of_atoms": 0.133, "formation_energy_eV_per_atom": -0.629, "structure_is_from": "the Materials Project"}, {"formula": "BaAu", "space_group": "Pnma", "share_of_atoms": 0.053, "formation_energy_eV_per_atom": -0.756, "structure_is_from": "the Materials Project"}], "energy_above_that_mixture_meV_per_atom": 91}, "structure": {"cell": {"a": 8.12, "b": 8.474, "c": 13.417, "beta": 120.26}, "sites": [["Ba", "4e", 0.1231, 0.1837, 0.436], ["Ba", "4e", 0.223, 0.6971, 0.4038], ["Ba", "4e", 0.4386, 0.0938, 0.2601], ["Au", "2a", 0, 0, 0], ["As", "4e", 0.1797, 0.0904, 0.7226], ["P", "2d", 0.5, 0, 0.5]], "relaxed_in": "r²SCAN+rVV10", "before_relaxation": {"source": "a calculated one from the Alexandria database", "space_group": "P2_1/c", "cell": {"a": 8.138, "b": 8.609, "c": 13.788, "beta": 120.67}, "sites": [["Ba", "4e", 0.1194, 0.1795, 0.4331], ["Ba", "4e", 0.2331, 0.6947, 0.4066], ["Ba", "4e", 0.4322, 0.0809, 0.2601], ["Au", "2a", 0, 0, 0], ["As", "4e", 0.1792, 0.0959, 0.7255], ["P", "2d", 0.5, 0, 0.5]]}}, "notes_on_the_results": {"notes": ["DFT reaches this structure both by itself and after a learned potential has taken the relaxation's first steps. No distortion of lower symmetry was looked for, except any that an order of spins or orbitals brings, so the crystal may be unstable against one.", "With a gap as narrow as this crystal's, r²SCAN+rVV10 can put the wrong valley lowest, as it does in Ge.", "Through its 3 As and 1 P, Ba1 shares edges with 5 Ba, and corners with 13 Ba (Ba–As/P–Ba 74 to 180°). Through their 2 As and 1 P, Ba2 and Ba3 each share edges with 2 Ba, and corners with 13 Ba (Ba–P/As–Ba 74 to 180°). That count leaves out Au.", "No moments survive from a start with parallel spins.", "The band gap is indirect, from a point near k = (0.22, 0, −0.51) to a point near k = (0.14, 0.22, −0.26). At their nearest, the two edges' k-points lie 0.20 Å⁻¹ apart. The least direct gap lies at a point near k = (0.19, 0.16, −0.39). Here k is in the reciprocal axes of the conventional cell.", "In r²SCAN+rVV10, a gap as narrow as this crystal's is often half the real one, or less."], "on_the_method": {"known_error": "On compounds with a large volume per atom in our tests, it missed measured formation enthalpies by 0.06 eV per atom and volumes by 1.7% on average. Its competing phases and elements may have used any of our builds. Put on one zero, their energies agreed within 0.13 meV per atom in nine of ten, but about one magnetic run in fifty ended in another state."}}, "run_times": {"relaxation_and_ground_state": ["The learned potential PET-MAD, first guess at the structure, which DFT may not use (20 atoms): 8 s on 4 vCPUs (AMD EPYC).", "r²SCAN+rVV10 single point, 5 runs (20 atoms): from 13 s (18 k-points, spin-polarised, light settings) to 33 s (64 k-points) on 16 vCPUs (Intel Xeon), summing to 1.9 min.", "r²SCAN+rVV10 single point, 2 runs (20 atoms, 18 k-points): 21 s (light settings) and 26 s on 4 vCPUs (Intel Xeon).", "r²SCAN+rVV10 relaxation, 3 runs (20 atoms): from 20 s (60 k-points, 2 steps) to 66 s (60 k-points, 8 steps) on 16 vCPUs (Intel Xeon), summing to 1.8 min.", "r²SCAN+rVV10 single point with band energies, 4 runs (20 atoms, 36 k-points): from 31 s (bands at 64 k-points) to 46 s (bands at 77 k-points) on 16 vCPUs (Intel Xeon), summing to 2.6 min.", "r²SCAN+rVV10+SOC single point with band energies, 2 runs (20 atoms, 18 k-points): 53 s (bands at 15 k-points) and 80 s (with a search for the band edges over many further k-points) on 16 vCPUs (Intel Xeon).", "Together these used 2.4 vCPU-hours."]}}